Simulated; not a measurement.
{"formula": "NaLaMo2O8", "space_group": "I-4", "property": "refractive index and optical absorption", "method": {"name": "r²SCAN by independent particles, moved to HSE06's gap, without excitons, local fields, phonons or spin–orbit coupling", "program": "dft", "known_error": "In our tests on 54 crystals with direct gaps over 1.2 eV, it missed the refractive index measured below the gap by 3% on average, while Abbe numbers were about a quarter too high, and absorption near the edge was often only half the measured."}, "notes": ["r²SCAN misplaces the f levels of La, so the transitions from or to them are unreliable.", "The onsets share the error of HSE06's gap. In our tests on 35 oxides of early transition metals to which it gave over 4 eV, HSE06's gap was always wider than the measured one, mostly an edge of absorption, by 1.0 eV on average.", "The remaining notes are on the crystal's structure and ground state.", "In a wide-gap oxide of Ti, V, Nb, Ta, Mo or W, the gap in r²SCAN is typically 0 to 15% below the measured edge of absorption, by our tests."], "structure": {"cell": {"a": 5.343, "c": 11.607}, "sites": [["Na", "2a", 0, 0, 0], ["La", "2c", 0, 0.5, 0.25], ["Mo", "2b", 0, 0, 0.5], ["Mo", "2d", 0, 0.5, 0.75], ["O", "8g", 0.1421, 0.2351, 0.4142], ["O", "8g", 0.1464, 0.7392, 0.8321]], "relaxed_in": "r²SCAN", "starting_structure": "a calculated one from the Alexandria database"}, "values": {"refractive_index_at_long_wavelengths": 2.05, "electronic_permittivity": 4.21, "refractive_index_at_589_nm": 2.1, "refractive_index_at_589_nm_by_polarisation": {"across c": 2.12, "along c": 2.07}, "birefringence_at_long_wavelengths": 0.05, "birefringence_at_589_nm": 0.055, "abbe_number": 28, "onset_of_direct_absorption_at_1_per_μm_eV": 5.07, "onset_above_band_gap_eV": 0.08, "onset_of_direct_absorption_at_10_per_μm_eV": 5.35, "direct_absorption_at_589_nm_per_μm": 0, "efficiency_of_an_ideal_solar_cell_0.5_μm_thick_by_direct_absorption_percent": 0.0}, "measured": ["Measured on NaLa(MoO4)2 (I41/a): refractive index 1.97 (single crystal, approximate, 1-10% Nd-doped laser crystal)."], "ground_state": {"method": "r²SCAN", "program": "dft", "energy_above_hull_meV_per_atom": 0, "magnetic_order": "none"}, "notes_on_the_results": {"notes": ["Every transition is moved up by 1.06 eV, which makes the least direct gap 5.05 eV, as in HSE06. The band gap in HSE06 is 4.99 eV, and without phonons nothing is absorbed between the two.", "The transition across r²SCAN's least direct gap, at Γ, is weak: its Kane energy 2|p|²/m is 0.02 eV, as a mean over polarisations (0.03 across c and 0.00 along c). That is summed over the 2 transitions within about 0.03 eV of the lowest. The first transition at that point whose mean Kane energy is 1 eV or more lies 0.73 eV higher.", "Some polarisation reaches 1 per μm at 5.06 eV, and at 5.15 eV all of them do, a spread of 0.09 eV. By axis, it is first reached at 5.06 eV across c and 5.15 eV along c.", "Up to 12 eV, the mean ε₂, smoothed by 0.1 eV, has peaks of 7.5 at 5.9 eV, 6.4 at 9.0 eV and 3.7 at 11.1 eV."]}, "run_times": {"this_property": ["HSE06 single point with band energies (12 atoms, 32 k-points, bands at 4 k-points): 26 s on 16 vCPUs (Intel Xeon).", "r²SCAN single point with independent-particle optics (12 atoms, 128 k-points, 107 bands, k·p interpolation between the k-points): 34 s on 4 vCPUs (AMD EPYC).", "r²SCAN single point with independent-particle optics (12 atoms, 128 k-points, 1 k-point for the optics, 44 empty bands): 21 s on 4 vCPUs (AMD EPYC).", "Together these used 11 vCPU-minutes."]}}